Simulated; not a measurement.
{"material": "amorphous SiO₂/largely crystalline HfO₂ with an oxide layer of 75% Pb and 25% Th", "family": "dipole layers between amorphous silica and largely crystalline hafnia", "design": {"dopant": "Pb", "codopant": "Th", "share": 25}, "added_cations_1e14_per_cm2": {"Pb": 5.44, "Th": 1.81}, "method": "Learned potentials made this structure. NEP89 quenched the two films, and PET-MAD relaxed them, and then, with every mass set to 25 u, melted the middle of the stack at 5000 K, held it at 3200 K for 4.5 ps, cooled it to 1400 K in 9 ps and then to 100 K, and relaxed it. r²SCAN at 500 eV (PAW, Γ point, dipole correction) then relaxed it for up to 12 steps, towards 0.12 eV/Å. Atoms tagged 0 stayed where the potentials put them, and those tagged 2 moved as one body. The undoped stacks' and crystalline oxides' values were calculated beforehand in the DFT code, with the same PAW files. A threshold shift is the vacuum step of a blank, which is the same stack with a layer of HfO₂, less this stack's.", "check_against_measurements": "This method missed its check: for six elements, differences between mean shifts were 0.32 V off, where 0.25 was allowed and predicting no change gives 0.44. That supports a large change's direction, and not its size. The other quantities are unchecked. No measured shift was compared for Pb. No measured shift was compared for Th.", "limits": "There is no silicon channel, gate metal or fixed charge, and the layer was put at the interface by hand. The potentials have no explicit long-range electrostatics. PET-MAD's energies favour large dipoles more than r²SCAN's do, so it probably exaggerates differences between layers. The slab's free faces can set its gap. The melt's height is fixed by an assumed volume for each oxide, which the added thickness mostly repeats.", "note": "This is one small glass. Its step scatters from glass to glass by 0.6 to 1.2 V, depending on the layer, so only the mean of many is a prediction. A state's shares are as the DFT code divides it among the atoms, and another division would give other shares.", "zero_of_the_shifts": "The blank only adds HfO₂ to HfO₂, which should shift nothing, yet its vacuum step lies 0.26 ± 0.05 V from that of the stack with no layer, for an unknown cause. So the zero of these shifts is unsure by about that much, and those from the blank were mostly more negative than the measured ones.", "threshold_shift_of_all_cells_V": {"mean": -0.705, "standard_error": 0.078, "cells": 128, "mean_from_the_stack_with_no_layer": -0.44}, "r2SCAN": {"vacuum_step_hafnia_less_silica_eV": -1.319, "slab_gap_eV": 2.89, "highest_filled_state_shares": {"O": 0.74, "Si": 0.02, "Hf": 0.02, "Pb": 0.22, "Th": 0.0}, "lowest_empty_state_shares": {"O": 0.32, "Si": 0.0, "Hf": 0.04, "Pb": 0.63, "Th": 0.01}, "threshold_shift_V": -0.325, "largest_force_left_eV_per_angstrom": 0.949, "dopants": {"Pb": {"effective_coordination_number": 3.33, "oxygen_bond_angstrom": 2.352, "share_of_its_oxygens_on_Si": 0.22, "share_of_its_oxygens_on_Hf": 0.78}, "Th": {"effective_coordination_number": 4.98, "oxygen_bond_angstrom": 2.274, "share_of_its_oxygens_on_Si": 0.09, "share_of_its_oxygens_on_Hf": 0.91}}, "Si_O_Si_bridges": 45, "oxygens_on_one_Si": 6, "O_O_bonds": 0}, "structure_from_the_learned_potentials": {"cell_angstrom": [10.5, 10.5, 30.0], "elements": "O O O O O O Si Si Si O O O Si O Si Si Si Si O O O O O Si O O O Si O O Si O O O Si O O O Si O O Si O O O O O Si Si O Si O O O O O Si O O Si O Si O Si Si Si O O Si O O O O Hf Hf O Hf Hf O O Hf O O O Hf O O O O O O O Hf O Hf O O O O O Hf Hf O O O Hf Hf Hf O Hf O Hf O O O Hf O Hf O O O O O Hf O O O O O Hf O O Hf O Hf O O O Hf O O Hf Hf O O O O Pb O O O O Th Pb Pb O Th O Pb Pb O Pb", "tags": "110011000000110100011000011101011011011011000001000010111000010101010111122221121222212121222121212221222112111121121212212111122212111111112212111111111111111111", "positions_angstrom": [[0.708, 5.857, 12.117], [3.116, 5.546, 11.028], [2.245, 6.961, 6.082], [9.739, 0.756, 5.296], [0.546, 1.117, 11.192], [7.106, 10.322, 10.308], [4.377, 3.445, 6.864], [8.325, 4.834, 6.644], [2.793, 5.748, 7.011], [3.972, 4.904, 6.231], [1.731, 2.239, 8.934], [9.006, 8.667, 5.623], [3.834, 9.263, 11.232], [7.689, 5.486, 15.504], [6.05, 4.673, 8.872], [7.516, 0.416, 11.788], [5.438, 9.182, 6.7], [8.047, 7.608, 6.42], [8.058, 1.578, 7.066], [1.386, 3.592, 11.012], [7.848, 2.013, 11.638], [2.16, 9.079, 7.833], [0.265, 2.458, 6.872], [9.608, 6.411, 8.655], [4.755, 3.789, 8.424], [7.101, 3.909, 9.9], [0.49, 9.166, 12.738], [0.923, 10.057, 11.398], [3.973, 8.956, 6.025], [9.107, 7.236, 12.487], [6.451, 1.424, 6.944], [6.47, 0.163, 12.987], [2.267, 4.19, 13.36], [10.213, 9.863, 7.503], [9.626, 5.894, 11.747], [9.64, 2.899, 9.917], [1.187, 9.284, 5.425], [5.431, 5.935, 9.708], [1.289, 3.29, 14.438], [9.506, 5.06, 7.757], [9.407, 6.151, 10.182], [1.927, 4.796, 11.884], [5.422, 9.258, 8.343], [1.712, 4.614, 7.482], [3.032, 2.526, 6.75], [6.487, 8.022, 6.294], [5.645, 2.652, 6.232], [3.871, 6.441, 9.853], [9.346, 2.083, 6.206], [3.34, 6.514, 8.323], [2.411, 8.58, 6.297], [6.914, 4.845, 7.491], [1.823, 1.736, 14.552], [8.411, 7.38, 8.029], [0.531, 9.352, 10.002], [8.784, 9.93, 12.092], [0.679, 2.408, 10.219], [0.404, 7.352, 8.426], [8.251, 6.157, 5.707], [1.647, 2.975, 7.505], [6.047, 0.08, 6.14], [9.427, 8.772, 13.059], [5.942, 1.275, 8.477], [8.328, 3.342, 10.82], [10.173, 9.781, 5.882], [5.787, 10.448, 9.385], [8.738, 3.546, 5.722], [4.608, 10.458, 10.479], [0.667, 8.96, 8.447], [8.772, 4.509, 11.909], [8.797, 8.756, 14.514], [4.367, 8.622, 12.613], [3.346, 6.842, 16.601], [2.091, 4.537, 23.172], [9.088, 4.531, 23.178], [0.339, 0.395, 22.88], [0.344, 7.12, 24.273], [7.41, 8.374, 20.547], [3.64, 4.019, 18.648], [7.342, 5.646, 22.893], [7.455, 0.886, 20.305], [7.342, 0.397, 22.887], [5.594, 5.977, 24.704], [0.324, 3.117, 22.689], [3.84, 1.867, 24.273], [6.254, 6.857, 20.153], [2.089, 0.727, 24.69], [4.121, 1.662, 16.515], [5.588, 3.165, 24.658], [6.814, 2.432, 19.198], [2.099, 8.42, 24.636], [3.858, 8.369, 22.685], [0.336, 1.869, 24.272], [9.159, 7.226, 20.315], [3.849, 7.122, 24.273], [1.101, 6.196, 17.644], [9.095, 8.418, 24.65], [6.669, 2.4, 16.17], [2.095, 5.98, 24.696], [2.083, 3.167, 24.639], [5.595, 9.782, 23.169], [0.195, 8.657, 20.505], [9.091, 0.722, 24.698], [3.844, 0.397, 22.878], [5.599, 8.419, 24.648], [0.306, 2.818, 20.598], [5.909, 5.89, 16.228], [5.594, 4.531, 23.181], [4.481, 4.399, 16.161], [3.642, 3.252, 20.537], [5.343, 4.313, 21.038], [5.339, 2.869, 17.656], [5.586, 0.722, 24.696], [0.618, 3.799, 18.92], [1.964, 9.647, 21.008], [7.338, 1.868, 24.28], [5.206, 7.078, 14.672], [9.09, 9.781, 23.171], [1.759, 9.03, 15.998], [9.097, 5.975, 24.702], [3.848, 3.118, 22.692], [4.401, 1.591, 19.403], [3.846, 5.644, 22.888], [2.89, 0.279, 19.528], [9.435, 4.49, 20.928], [5.989, 9.868, 21.073], [2.083, 4.406, 21.091], [9.082, 3.165, 24.656], [7.336, 3.115, 22.695], [2.093, 9.786, 23.165], [8.978, 9.731, 21.105], [0.341, 5.643, 22.887], [1.854, 8.088, 17.793], [1.944, 0.627, 17.88], [0.016, 5.629, 19.411], [2.077, 1.814, 20.614], [3.495, 8.894, 18.738], [7.448, 9.836, 19.01], [2.543, 0.581, 15.989], [0.288, 9.001, 18.564], [0.338, 8.368, 22.687], [7.347, 7.122, 24.28], [2.712, 4.917, 17.108], [7.348, 8.366, 22.69], [10.219, 3.439, 14.218], [3.708, 7.977, 10.28], [9.241, 1.684, 20.339], [5.348, 1.86, 14.42], [8.874, 5.471, 18.311], [2.493, 10.006, 11.665], [6.65, 7.56, 17.13], [3.984, 9.949, 15.049], [7.29, 4.814, 19.88], [5.764, 9.519, 17.489], [8.877, 7.3, 16.521], [6.214, 4.739, 17.944], [3.215, 8.011, 14.527], [1.636, 3.906, 15.904], [6.542, 8.157, 13.161], [8.868, 3.582, 16.127], [1.404, 7.084, 20.018], [3.796, 7.103, 20.649]]}, "structure_after_r2SCAN": {"cell_angstrom": [10.5, 10.5, 30.0], "elements": "O O O O O O Si Si Si O O O Si O Si Si Si Si O O O O O Si O O O Si O O Si O O O Si O O O Si O O Si O O O O O Si Si O Si O O O O O Si O O Si O Si O Si Si Si O O Si O O O O Hf Hf O Hf Hf O O Hf O O O Hf O O O O O O O Hf O Hf O O O O O Hf Hf O O O Hf Hf Hf O Hf O Hf O O O Hf O Hf O O O O O Hf O O O O O Hf O O Hf O Hf O O O Hf O O Hf Hf O O O O Pb O O O O Th Pb Pb O Th O Pb Pb O Pb", "tags": "110011000000110100011000011101011011011011000001000010111000010101010111122221121222212121222121212221222112111121121212212111122212111111112212111111111111111111", "positions_angstrom": [[0.734, 5.802, 11.686], [3.224, 5.552, 10.886], [2.245, 6.961, 6.082], [9.739, 0.756, 5.296], [0.5, 1.176, 11.165], [7.355, 10.322, 10.083], [4.377, 3.445, 6.864], [8.325, 4.834, 6.644], [2.793, 5.748, 7.011], [3.972, 4.904, 6.231], [1.731, 2.239, 8.934], [9.006, 8.667, 5.623], [3.894, 9.373, 11.222], [8.115, 6.581, 15.905], [6.05, 4.673, 8.872], [7.763, 0.38, 11.578], [5.438, 9.182, 6.7], [8.047, 7.608, 6.42], [8.058, 1.578, 7.066], [1.723, 3.444, 11.245], [8.048, 1.995, 11.501], [2.16, 9.079, 7.833], [0.265, 2.458, 6.872], [9.608, 6.411, 8.655], [4.755, 3.789, 8.424], [7.143, 3.917, 9.89], [0.71, 9.259, 12.696], [0.945, 10.133, 11.3], [3.973, 8.956, 6.025], [9.323, 7.266, 12.561], [6.451, 1.424, 6.944], [6.746, 0.043, 12.765], [2.49, 4.856, 13.367], [10.213, 9.863, 7.503], [9.637, 5.933, 11.685], [9.85, 3.174, 9.99], [1.187, 9.284, 5.425], [5.509, 5.987, 9.642], [1.686, 4.425, 14.762], [9.506, 5.06, 7.757], [9.192, 6.246, 10.166], [2.066, 4.904, 11.815], [5.422, 9.258, 8.343], [1.712, 4.614, 7.482], [3.032, 2.526, 6.75], [6.487, 8.022, 6.294], [5.645, 2.652, 6.232], [3.964, 6.505, 9.81], [9.346, 2.083, 6.206], [3.34, 6.514, 8.323], [2.411, 8.58, 6.297], [6.914, 4.845, 7.491], [2.153, 2.878, 15.038], [8.411, 7.38, 8.029], [0.474, 9.357, 9.975], [9.056, 9.897, 11.833], [0.822, 2.505, 10.306], [0.404, 7.352, 8.426], [8.251, 6.157, 5.707], [1.647, 2.975, 7.505], [6.047, 0.08, 6.14], [9.638, 8.846, 12.958], [5.942, 1.275, 8.477], [8.42, 3.416, 10.793], [10.173, 9.781, 5.882], [5.916, 10.427, 9.358], [8.738, 3.546, 5.722], [4.88, 10.461, 10.572], [0.667, 8.96, 8.447], [8.772, 4.561, 11.948], [8.928, 9.081, 14.357], [4.268, 8.951, 12.742], [4.146, 7.954, 17.185], [3.089, 5.962, 23.515], [10.086, 5.955, 23.521], [1.337, 1.82, 23.223], [1.342, 8.545, 24.616], [8.4, 9.723, 20.879], [4.39, 5.292, 19.045], [8.34, 7.071, 23.236], [8.467, 2.188, 20.598], [8.34, 1.822, 23.23], [6.592, 7.401, 25.047], [1.322, 4.542, 23.032], [4.838, 3.292, 24.616], [7.23, 8.202, 20.531], [3.087, 2.152, 25.033], [4.896, 2.814, 16.612], [6.586, 4.59, 25.001], [7.567, 3.656, 19.615], [3.097, 9.845, 24.979], [4.856, 9.794, 23.028], [1.334, 3.293, 24.615], [10.174, 8.717, 20.522], [4.847, 8.547, 24.616], [1.703, 7.63, 17.818], [10.093, 9.842, 24.993], [7.381, 3.515, 16.557], [3.093, 7.405, 25.039], [3.081, 4.592, 24.982], [6.593, 11.207, 23.512], [1.239, 10.073, 20.933], [10.089, 2.147, 25.041], [4.842, 1.822, 23.221], [6.597, 9.843, 24.991], [1.259, 4.36, 20.901], [6.354, 7.082, 16.692], [6.592, 5.956, 23.524], [5.016, 5.514, 16.623], [4.549, 4.523, 20.886], [6.215, 5.724, 21.366], [5.943, 4.063, 17.951], [6.584, 2.147, 25.039], [1.673, 5.354, 19.146], [3.013, 11.008, 21.413], [8.336, 3.293, 24.623], [5.757, 8.108, 14.971], [10.088, 11.206, 23.514], [2.511, 10.282, 16.467], [10.095, 7.4, 25.045], [4.846, 4.543, 23.035], [5.096, 2.85, 19.573], [4.844, 7.069, 23.231], [3.453, 1.642, 19.678], [10.397, 5.975, 21.221], [7.034, 11.264, 21.41], [3.068, 5.747, 21.454], [10.08, 4.59, 24.999], [8.334, 4.54, 23.038], [3.091, 11.211, 23.508], [9.995, 11.155, 21.427], [1.339, 7.068, 23.23], [2.808, 9.315, 18.238], [2.687, 2.434, 18.043], [0.74, 7.129, 19.599], [2.903, 3.18, 20.934], [4.467, 10.394, 18.909], [8.423, 11.11, 19.311], [3.183, 1.805, 16.276], [1.779, 10.865, 19.176], [1.336, 9.792, 23.03], [8.345, 8.547, 24.623], [3.165, 6.041, 17.569], [8.346, 9.791, 23.033], [10.604, 4.611, 14.658], [3.907, 8.006, 10.367], [10.175, 3.237, 20.623], [6.21, 2.647, 14.84], [9.555, 6.785, 18.653], [2.539, 10.204, 11.247], [7.17, 8.802, 17.428], [4.628, 11.122, 15.206], [8.115, 5.944, 20.173], [6.588, 10.874, 17.841], [9.312, 8.405, 16.535], [6.92, 5.88, 18.306], [3.858, 9.14, 14.95], [2.278, 5.348, 15.978], [6.639, 8.321, 12.92], [9.379, 4.747, 16.575], [2.309, 8.467, 20.188], [4.913, 8.43, 21.006]]}, "run_times": ["melt and quench of 2 cells with the learned potential PET-MAD, 64 runs (162 atoms): 2,107 to 6,017 s each on 4 vCPUs (AMD EPYC, Intel Xeon).", "r²SCAN relaxation, 128 runs (162 atoms): 150 to 1,161 s each on 16 vCPUs (AMD EPYC, Intel Xeon).", "HSE06 single point, 4 runs (162 atoms): 513 to 1,019 s each on 16 vCPUs (AMD EPYC, Intel Xeon)."]}